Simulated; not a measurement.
{"formula": "Ag2ZnSnS4", "space_group": "I-4", "property": "point defect", "of": {"defect": "N on S's site"}, "method": {"name": "DD-RSH-CAM supercell at one k-point, with the atoms held where r²SCAN left them after a search in PBEsol, and corrected for its size", "program": "VASP 6.6.1, with our DFT code for the band gap and the permittivities, and pydefect 0.10.1 for the correction", "known_error": "Four deep acceptors' levels were 0.4 to 1.2 eV deeper than measured."}, "notes": ["Charges from +3 to −1 were calculated, in a supercell of 48 atoms whose images lie 10.7 Å apart. There, at one mean-value k-point, away from Γ, VASP relaxed 17 defect structures with PBEsol, and then, with r²SCAN, the best at each charge that the defect held. A relaxation stops, often at its first step in the second functional, once it is predicted to gain under 4 meV more in the first or 8 meV in the second, and that gain is counted. One that runs out of steps may have up to 50 meV left. The size correction (after Kumagai and Oba) uses a static permittivity of 9.5 to 9.9 by axis.", "Only the nearest neighbours are listed, so longer bonds may be left out.", "The remaining notes are on the crystal's structure and ground state.", "r²SCAN puts Cu's and Ag's filled d levels too high, so such a compound's gap is typically 0.6 to 1.1 eV too narrow, and can close."], "values": {"host_band_gap_eV": 2.12, "stable_charges": [0, -1], "transition_levels": [{"charges": "0/-1", "above_valence_band_eV": 0.97, "below_conduction_band_eV": 1.15}]}, "structure": {"cell": {"a": 5.818, "c": 10.861}, "sites": [["Ag", "2a", 0, 0, 0], ["Ag", "2c", 0, 0.5, 0.25], ["Zn", "2b", 0, 0, 0.5], ["Sn", "2d", 0, 0.5, 0.75], ["S", "8g", 0.2238, 0.2448, 0.6213]], "relaxed_in": "r²SCAN", "starting_structure": "a calculated one from the Alexandria database"}, "ground_state": {"method": "r²SCAN", "program": "our DFT code", "energy_above_hull_meV_per_atom": 0, "magnetic_order": "none"}, "notes_on_the_results": {"notes": ["VASP then ran DD-RSH-CAM on six of the defect's structures and on the perfect cell, with the atoms held. Those are the states that were stable in r²SCAN or might become so, and the hybrid hasn't tested any other charge. The valence-band top is the perfect cell's highest level, moved by r²SCAN's step from its k-point to the true top, and the gap of 2.1 eV is DD-RSH-CAM's by our DFT code. These values leave out spin–orbit coupling, which hardly changes the ground state's gap. DD-RSH-CAM's share of exact exchange falls from 100% at short range to 15% at long range, which is the inverse of the crystal's electronic permittivity, and is half way between at 0.4 Å.", "As the Fermi level rises through the gap, the defect's charge goes from 0 to −1. (0/−1) lies 0.97 eV above the valence-band top and 1.15 eV below the conduction-band bottom. No positive state was found to be stable in the gap (though the crossing (+2/0) lies only 0.36 eV inside the valence band).", "Counting from the valence-band top, the study from r²SCAN's energies, in HSE06's gap of 1.6 eV, has (0/−1) at 0.71 eV. That puts (0/−1) 0.92 eV below HSE06's conduction-band bottom.", "At a charge of −1, it has 1 Zn at 1.93 Å, 1 Sn at 2.00 Å and 2 Ag at 2.24 Å, where S had 1 Zn at 2.34 Å, 1 Sn at 2.42 Å and 2 Ag at 2.56 Å. At a charge of 0, with one unpaired electron and 61% of the atoms' spin on one N, it has 1 Zn at 1.97 Å, 1 Sn at 2.06 Å and 2 Ag at 2.21 Å, where S had 1 Zn at 2.34 Å, 1 Sn at 2.42 Å and 2 Ag at 2.56 Å."]}, "run_times": {"this_property": ["Our DFT code, r²SCAN DFPT permittivity and Born charges with their ground state (8 atoms, 128 k-points, 432-point k-mesh for the density and further k-points of its own for the field's response): 83 s on 16 vCPUs (AMD EPYC).", "Our DFT code, RPA@r²SCAN dielectric matrix at one q-point with its ground state (8 atoms, 4 k-points, 767 empty bands, 150 eV screening cutoff): 13 s on 16 vCPUs (AMD EPYC).", "Our DFT code, DD-RSH-CAM single point (8 atoms, 75 k-points): 39 s on 16 vCPUs (AMD EPYC).", "Our DFT code, DD-RSH-CAM's screened stand-in single point with band energies (8 atoms, 75 k-points, bands at 1 k-point): 77 s on 16 vCPUs (AMD EPYC).", "Our DFT code, r²SCAN single point (8 atoms, 4×4×4 k-mesh): 9 s on 4 vCPUs (AMD EPYC).", "Our DFT code, HSE06 single point with band energies (8 atoms, 75 k-points, bands at 1 k-point): 49 s on 16 vCPUs (AMD EPYC).", "Our DFT code, r²SCAN single point with band energies (8 atoms, 5×5×5 k-mesh, bands at 4 k-points): 9 s on 4 vCPUs (AMD EPYC).", "Our DFT code, r²SCAN DFPT Γ-point phonons, permittivity and Born charges with their ground state (8 atoms, 128 k-points, 432-point k-mesh for the density and further k-points of its own for the field's response): 92 s on 16 vCPUs (AMD EPYC).", "pydefect, finite-size charge corrections, 27 runs: 2 to 3 s each on 4 vCPUs, summing to 62 s.", "Its runs, timed or not, include those on the perfect crystal, and the semilocal search for the defect's structures."]}}